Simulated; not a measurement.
{"formula": "Bi2O3", "space_group": "P2_1/c", "property": "sound speeds, the Debye temperature, and rough estimates of the thermal conductivity", "method": {"name": "Christoffel's equation for sound, starting from the crystal as relaxed in RPBE", "program": "dft", "run_in": "RPBE", "by_quantity": ["Debye temperature, longitudinal speed of sound, transverse speed of sound: RPBE, from the elastic constants"], "in_general": "The elastic constants, from strained cells in the ground state's own method, give the speeds and the Debye temperature. Cahill's model gives the conductivity of a glass, and Slack's formula a rough one for the crystal, with no scattering calculated and the anharmonicity guessed from Poisson's ratio. In our test on 51 measured crystals, with r²SCAN's elastic constants, Slack's was typically off by a factor of 2.6, either way. The ground state's own program gives the stresses. Our own scripts fit the elastic constants to them, and apply the published formulas.", "caveats": ["RPBE has no long-range dispersion forces, so any speed that rests on contacts between neutral layers, chains or molecules is unsure."]}, "notes": ["RPBE has no long-range dispersion forces, so any speed that rests on contacts between neutral layers, chains or molecules is unsure."], "structure": {"cell": {"a": 5.979, "b": 8.878, "c": 7.727, "beta": 113.15}, "sites": [["Bi", "4e", 0.0258, 0.1696, 0.3611], ["Bi", "4e", 0.4549, 0.5302, 0.7214], ["O", "4e", 0.2342, 0.5264, 0.992], ["O", "4e", 0.2689, 0.5519, 0.372], ["O", "4e", 0.2716, 0.1855, 0.2067]], "relaxed_in": "RPBE", "starting_structure": "a measured one from the Crystallography Open Database"}, "values": {"longitudinal_sound_speed_of_a_polycrystal_in_km/s": 2.37, "shear_sound_speed_of_a_polycrystal_in_km/s": 1.51, "Debye_mean_of_the_sound_speeds_in_km/s": 1.58, "highest_sound_speed_in_any_direction_in_km/s": 3.53, "lowest_sound_speed_in_any_direction_in_km/s": 1.0, "acoustic_impedance_of_a_polycrystal_in_MRayl": 19.5, "Debye_temperature_from_the_elastic_constants_in_K": 177, "least_lattice_thermal_conductivity_at_300_K_by_Cahill's_model_in_W/(m_K)": 0.41, "lattice_thermal_conductivity_at_300_K_by_Slack's_formula_in_W/(m_K)": 1.6}, "notes_on_the_results": {"notes": ["Sound, from the elastic constants by the DFT code's RPBE: in a polycrystal 2.37 km/s lengthwise and 1.51 in shear, from a bulk modulus of 21.3 GPa, a shear modulus of 18.6 GPa and a density of 8.21 g/cm³. Its acoustic impedance is 19.5 MRayl.", "The three waves' speeds in km/s are 2.94, 1.78 and 1.60 along a; 1.60, 1.38 and 1.37 along b; 2.97, 1.81 and 1.43 along c. Over all directions they range from 1.00 to 3.53.", "Debye temperature: 177 K, from a mean speed of 1.58 km/s, which is over the single crystal's directions and weights the slowest waves most.", "Cahill's model gives 0.41 W/(m K) at 300 K for the conductivity that its lattice would have as a glass, which is roughly the least that it could have.", "Slack's formula gives 1.6 W/(m K) at 300 K, for 20 atoms in the primitive cell and a Grüneisen parameter of 1.15, which is only guessed from Poisson's ratio, 0.16. No scattering of phonons was calculated."]}, "run_times": {"this_calculation": ["RPBE relaxation in a fixed cell for the elastic constants, 9 runs (20 atoms, 48 k-points): from 4 s (1 step) to 57 s (7 steps) on 16 vCPUs, summing to 3.9 min."]}}